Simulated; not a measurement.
{"formula": "EuCrF6", "space_group": "Fm-3m", "property": "band gap", "method": {"name": "HSE06, without phonons or spin–orbit coupling", "program": "dft", "known_error": "In our tests on 44 magnetic insulators of 3d metals, HSE06 missed the measured gap, mostly an edge of absorption, by 0.7 eV on average, and was usually too wide."}, "notes": ["The least direct gap is taken within one spin.", "HSE06's band edges were sought on its k-mesh, at points where the ground state's bands lie at or near their edges, and where its own levels pointed to a narrower gap. So a place that symmetry doesn't fix is usually taken from those bands, and is only rough.", "HSE06 can hold up moments and open a false gap in a compound that is really a metal, as many with one d electron or a mixed valence are.", "Excitations within a partly filled d shell can absorb light far below this gap.", "HSE06 with spin–orbit coupling isn't set up here for magnets.", "Spin–orbit coupling, which is left out, splits a partly filled f shell, and may change this gap markedly.", "Coordinates of k are in the reciprocal axes of the conventional cell.", "The remaining notes are on the crystal's structure and ground state.", "r²SCAN puts Eu's filled 4f levels too high, which narrows the gap of a compound of divalent Eu or closes it, and its volume can be 5% too small. It also binds trivalent Eu too weakly, by about 0.6 eV for each Eu atom beyond its usual error, in our test against measurement.", "r²SCAN+U can choose the wrong magnetic order, or give one to a crystal that really has none."], "caution": "The crystal's structure or ground state is in some doubt; see the notes after the results.", "values": {"band_gap_eV": 3.09, "gap_type": "indirect", "valence_top_at": "X", "conduction_bottom_at": "L", "least_direct_gap_eV": 3.14, "least_direct_gap_at": "near k = (0.92, 0.47, 0.1)", "band_gap_with_spin_orbit_eV": null, "sizes_of_the_largest_moments_within_atomic_spheres_μB": {"Eu": 5.85, "Cr": 2.42}}, "structure": {"cell": {"a": 8.274}, "sites": [["Eu", "4a", 0, 0, 0], ["Cr", "4b", 0.5, 0.5, 0.5], ["F", "24e", 0.27, 0, 0]], "relaxed_in": "r²SCAN+U (U = 1 eV on Cr)", "starting_structure": "a calculated one, made by putting other elements into a structure from the Materials Project or the Crystallography Open Database and relaxing it with the learned potential PET-OMat"}, "ground_state": {"method": "r²SCAN+U", "program": "dft", "energy_above_hull_meV_per_atom": 59, "band_gap_eV": 0.31, "magnetic_order": "ferromagnetic", "kind_of_order_is_decided_in_this_method": false}, "notes_on_the_results": {"notes": ["Both edges belong to the majority spin.", "The remaining notes are on the crystal's structure and ground state.", "Another structure of this formula, one built by analogy in space group R-3, lies 10 meV per atom below the crystal.", "Its Eu has a moment of about 6 μB, which marks it as trivalent, or nearly so. The real trivalent ion has no moment in its ground state, since its orbital moment, which is left out here, cancels its spin. r²SCAN+U also puts its one empty majority-spin 4f level at or just above the Fermi level, which closes any real gap or makes it far too narrow.", "The magnetic order is undecided, since the lowest states are too close to rank with confidence.", "A distortion to a lower symmetry strains the crystal by up to 0.9%, which is averaged out in the structure that is given."]}, "run_times": {"this_property": ["HSE06 single point with band energies (8 atoms, 4×4×4 k-mesh, bands at 1 k-point, spin-polarised): 26 s on 16 vCPUs (Intel Xeon)."]}}